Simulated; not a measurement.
{"formula": "Hf2Ni5Cu2", "space_group": "C2/m", "property": "Bader charges", "method": {"name": "r²SCAN, with Bader's analysis of the density", "program": "our DFT code", "known_error": "In our tests on over 100 crystals, our DFT code's and VASP's mean charges of an element differed by 0.01 e in the median, and by about 0.3 e at most, in perchlorates, where our DFT code's match a calculation with all the electrons."}, "notes": ["Sites are numbered by element in the order of the structure's list, and are given only where an element's atoms differ by 0.05 e or more.", "A Bader charge is not an oxidation state: in a salt it's usually smaller, and in an alloy it also counts how the atoms share the space.", "Our own script averages the atoms' charges, and gives any maximum of the density on a bond between two like atoms of a non-metal or metalloid to those atoms.", "Electrons between the atoms, as in an electride, count as an atom's unless the density has a maximum there.", "The values leave out spin–orbit coupling."], "structure": {"cell": {"a": 4.599, "b": 8.256, "c": 6.317, "beta": 107.22}, "sites": [["Hf", "4i", 0.38, 0, 0.7187], ["Ni", "2a", 0, 0, 0], ["Ni", "8j", 0.1408, 0.1625, 0.347], ["Cu", "4e", 0.25, 0.25, 0]], "relaxed_in": "r²SCAN", "starting_structure": "a calculated one, made by putting other elements into a structure from the Materials Project or the Crystallography Open Database and relaxing it with the learned potential PET-OMat"}, "values": {"mean_charges_e": {"Hf": 1.64, "Ni": -0.53, "Cu": -0.32}, "charges_of_unlike_sites_e": {"Ni1": -0.48, "Ni2": -0.54}, "mean_basin_volumes_Å3": {"Hf": 13.1, "Ni": 12.9, "Cu": 12.0}}, "ground_state": {"method": "r²SCAN", "program": "our DFT code", "energy_above_hull_meV_per_atom": 40, "magnetic_order": "none"}, "run_times": {"this_property": ["Our DFT code, r²SCAN single point with Bader charges (9 atoms, 756 k-points): 32 s on 16 vCPUs (Intel Xeon)."]}}